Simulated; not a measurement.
{"material": "amorphous SiO₂/largely crystalline HfO₂ with an oxide layer of 75% Mo and 25% Ge", "family": "dipole layers between amorphous silica and largely crystalline hafnia", "design": {"dopant": "Ge", "codopant": "Mo", "share": 75}, "added_cations_1e14_per_cm2": {"Ge": 1.81, "Mo": 5.44}, "method": "Learned potentials made this structure. NEP89 quenched the two films, and PET-MAD relaxed them, and then, with every mass set to 25 u, melted the middle of the stack at 5000 K, held it at 3200 K for 4.5 ps, cooled it to 1400 K in 9 ps and then to 100 K, and relaxed it. r²SCAN at 500 eV (PAW, Γ point, dipole correction) then relaxed it for up to 12 steps, towards 0.12 eV/Å. Atoms tagged 0 stayed where the potentials put them, and those tagged 2 moved as one body. The undoped stacks' and crystalline oxides' values were calculated beforehand in the DFT code, with the same PAW files. A threshold shift is the vacuum step of a blank, which is the same stack with a layer of HfO₂, less this stack's.", "check_against_measurements": "This method missed its check: for six elements, differences between mean shifts were 0.32 V off, where 0.25 was allowed and predicting no change gives 0.44. That supports a large change's direction, and not its size. The other quantities are unchecked. No measured shift was compared for Ge. No measured shift was compared for Mo.", "limits": "There is no silicon channel, gate metal or fixed charge, and the layer was put at the interface by hand. The potentials have no explicit long-range electrostatics. PET-MAD's energies favour large dipoles more than r²SCAN's do, so it probably exaggerates differences between layers. The slab's free faces can set its gap. The melt's height is fixed by an assumed volume for each oxide, which the added thickness mostly repeats.", "note": "This is one small glass. Its step scatters from glass to glass by 0.6 to 1.2 V, depending on the layer, so only the mean of many is a prediction. A state's shares are as the DFT code divides it among the atoms, and another division would give other shares.", "zero_of_the_shifts": "The blank only adds HfO₂ to HfO₂, which should shift nothing, yet its vacuum step lies 0.26 ± 0.05 V from that of the stack with no layer, for an unknown cause. So the zero of these shifts is unsure by about that much, and those from the blank were mostly more negative than the measured ones. This layer's mean shift is negative from the blank and positive from the stack with no layer, so the calculation doesn't show which way it moves a threshold.", "threshold_shift_of_all_cells_V": {"mean": -0.179, "standard_error": 0.084, "cells": 123, "mean_from_the_stack_with_no_layer": 0.086}, "r2SCAN": {"vacuum_step_hafnia_less_silica_eV": -1.292, "slab_gap_eV": 2.062, "highest_filled_state_shares": {"Si": 0.0, "O": 0.94, "Hf": 0.06, "Ge": 0.0, "Mo": 0.0}, "lowest_empty_state_shares": {"Si": 0.0, "O": 0.37, "Hf": 0.04, "Ge": 0.0, "Mo": 0.6}, "threshold_shift_V": -0.324, "largest_force_left_eV_per_angstrom": 0.323, "dopants": {"Ge": {"effective_coordination_number": 3.97, "oxygen_bond_angstrom": 1.748, "share_of_its_oxygens_on_Si": 0.43, "share_of_its_oxygens_on_Hf": 0.14}, "Mo": {"effective_coordination_number": 4.39, "oxygen_bond_angstrom": 1.808, "share_of_its_oxygens_on_Si": 0.04, "share_of_its_oxygens_on_Hf": 0.74}}, "Si_O_Si_bridges": 45, "oxygens_on_one_Si": 6, "O_O_bonds": 0}, "structure_from_the_learned_potentials": {"cell_angstrom": [10.5, 10.5, 30.0], "elements": "Si O Si O O O O O O Si O O O O Si Si O Si O Si O O O O Si O Si Si O O Si O O Si Si Si O O O Si O Si O O O Si Si Si Si O O O O O O O O O O O Si Si O O Si O O Si O O O O Hf O O O O O O O O O O O Hf Hf Hf O Hf O O O O O Hf Hf O O Hf O Hf O O O Hf O O O O Hf Hf O O Hf O O O O Hf Hf O O Hf Hf O O Hf O O Hf O O O Hf Hf O O O Hf O Hf O Hf O O Ge Mo Mo Mo O O O O Ge Mo O O O O O O O O O O O Mo O Mo O O O O O", "tags": "111010101100101011100001100001100000100110101101111001101110001000011100111121222112111212221112212122221211222122212111211211122111122112212222111111111111111111111111111111", "positions_angstrom": [[6.796, 8.895, 10.758], [10.257, 0.993, 10.062], [2.054, 0.42, 12.977], [9.895, 1.526, 6.043], [6.848, 2.172, 12.299], [2.95, 8.216, 5.321], [4.264, 6.435, 16.72], [3.954, 6.67, 8.746], [9.346, 2.79, 11.807], [9.818, 1.237, 11.62], [7.539, 0.433, 5.274], [5.524, 9.154, 5.246], [1.521, 7.227, 11.699], [8.316, 4.594, 7.687], [7.1, 0.57, 12.699], [4.426, 3.384, 8.569], [3.507, 3.244, 15.423], [6.956, 5.328, 8.303], [1.828, 2.513, 10.33], [0.412, 2.685, 6.586], [1.203, 8.597, 7.232], [1.874, 0.763, 8.21], [1.94, 2.366, 6.17], [6.306, 6.744, 7.72], [8.122, 6.076, 11.137], [10.326, 4.081, 6.021], [7.068, 9.426, 5.716], [8.041, 10.284, 8.316], [0.317, 2.795, 8.215], [5.621, 8.351, 9.788], [2.522, 3.029, 14.173], [9.375, 7.399, 7.266], [2.1, 6.208, 6.815], [9.219, 7.242, 5.649], [4.06, 9.236, 5.976], [2.875, 1.327, 7.02], [2.281, 1.395, 14.265], [3.12, 4.274, 8.24], [8.546, 5.795, 5.324], [8.006, 3.324, 12.574], [6.248, 9.925, 11.885], [1.636, 7.568, 6.042], [7.594, 7.611, 11.414], [5.764, 4.244, 8.216], [7.73, 4.887, 12.193], [3.174, 2.421, 11.238], [8.265, 1.59, 6.152], [5.119, 7.72, 8.386], [0.579, 6.815, 10.435], [4.346, 2.908, 10.181], [7.722, 9.863, 9.814], [0.289, 7.352, 5.116], [3.415, 0.221, 5.977], [9.742, 6.074, 10.98], [0.599, 0.848, 12.479], [9.588, 9.929, 7.98], [7.353, 5.623, 9.812], [6.84, 0.345, 14.26], [8.641, 0.304, 12.21], [7.849, 1.303, 7.73], [10.303, 8.498, 8.03], [2.657, 5.803, 8.29], [1.481, 5.934, 9.413], [7.112, 9.356, 7.348], [8.732, 4.411, 6.143], [4.313, 8.902, 7.527], [8.168, 8.371, 5.115], [0.957, 1.715, 9.225], [9.288, 5.454, 15.429], [0.06, 8.1, 9.579], [4.19, 2.051, 7.666], [7.878, 3.098, 5.65], [3.582, 2.39, 17.231], [9.32, 2.183, 16.25], [0.917, 3.562, 20.704], [7.797, 4.136, 17.404], [0.835, 4.386, 24.884], [4.413, 6.045, 21.202], [4.337, 4.386, 24.884], [0.836, 9.635, 24.885], [9.588, 1.977, 22.875], [4.4, 0.853, 21.256], [9.656, 6.487, 19.178], [7.837, 9.634, 24.884], [6.246, 0.198, 16.145], [0.93, 8.708, 18.096], [5.989, 7.654, 20.74], [4.338, 9.634, 24.884], [2.342, 7.805, 20.828], [6.087, 9.952, 23.065], [6.085, 1.979, 22.875], [9.588, 9.951, 23.064], [7.767, 6.137, 21.06], [2.048, 9.363, 13.41], [7.896, 10.142, 19.396], [2.586, 8.484, 24.455], [4.333, 7.194, 24.822], [7.669, 10.371, 17.382], [9.588, 3.235, 24.457], [4.54, 0.619, 17.307], [4.337, 5.82, 23.354], [7.839, 4.385, 24.885], [7.839, 7.193, 24.825], [4.338, 1.945, 24.832], [0.76, 5.176, 19.294], [2.586, 4.704, 23.066], [6.006, 9.252, 19.274], [0.467, 10.469, 16.977], [9.588, 4.699, 23.062], [6.087, 3.234, 24.458], [9.588, 8.484, 24.456], [7.857, 0.794, 21.176], [0.837, 7.193, 24.829], [4.338, 0.572, 23.359], [2.581, 7.23, 22.871], [7.811, 8.649, 20.873], [0.838, 1.944, 24.83], [6.244, 1.413, 19.421], [7.953, 5.337, 19.128], [9.618, 7.694, 20.817], [2.589, 1.982, 22.877], [0.753, 8.756, 21.285], [9.76, 2.393, 20.805], [2.587, 3.236, 24.459], [4.219, 8.658, 20.905], [0.827, 6.152, 21.2], [2.538, 2.412, 20.862], [6.088, 4.702, 23.067], [6.088, 7.228, 22.873], [4.256, 10.347, 19.491], [1.723, 7.065, 19.012], [9.489, 1.342, 19.03], [3.119, 1.654, 19.144], [7.838, 0.57, 23.357], [0.836, 5.821, 23.355], [2.463, 9.474, 19.21], [9.703, 9.13, 19.174], [7.837, 1.943, 24.827], [0.838, 0.572, 23.358], [0.894, 1.146, 21.228], [7.839, 5.819, 23.355], [9.59, 7.227, 22.873], [6.087, 8.485, 24.455], [2.588, 9.956, 23.068], [2.833, 4.592, 19.644], [1.886, 7.611, 13.349], [3.854, 7.763, 15.781], [8.662, 7.095, 16.124], [6.336, 2.372, 20.903], [3.168, 0.868, 11.835], [4.558, 3.342, 20.997], [1.417, 2.506, 17.392], [7.648, 6.793, 17.545], [0.607, 5.27, 15.453], [4.649, 4.82, 19.656], [5.195, 8.938, 15.799], [3.467, 7.178, 14.037], [8.244, 3.269, 14.182], [9.457, 4.007, 19.426], [1.182, 3.951, 14.442], [3.048, 3.318, 12.622], [2.413, 8.475, 16.517], [6.404, 4.008, 19.8], [6.358, 4.981, 15.27], [5.717, 6.267, 19.154], [7.853, 3.185, 21.4], [7.306, 3.682, 15.756], [0.83, 6.759, 14.454], [10.397, 1.564, 17.417], [0.949, 5.199, 17.145], [4.587, 3.885, 18.048], [6.191, 2.304, 16.059], [10.108, 7.954, 16.65], [7.822, 8.023, 14.989]]}, "structure_after_r2SCAN": {"cell_angstrom": [10.5, 10.5, 30.0], "elements": "Si O Si O O O O O O Si O O O O Si Si O Si O Si O O O O Si O Si Si O O Si O O Si Si Si O O O Si O Si O O O Si Si Si Si O O O O O O O O O O O Si Si O O Si O O Si O O O O Hf O O O O O O O O O O O Hf Hf Hf O Hf O O O O O Hf Hf O O Hf O Hf O O O Hf O O O O Hf Hf O O Hf O O O O Hf Hf O O Hf Hf O O Hf O O Hf O O O Hf Hf O O O Hf O Hf O Hf O O Ge Mo Mo Mo O O O O Ge Mo O O O O O O O O O O O Mo O Mo O O O O O", "tags": "111010101100101011100001100001100000100110101101111001101110001000011100111121222112111212221112212122221211222122212111211211122111122112212222111111111111111111111111111111", "positions_angstrom": [[6.8, 8.936, 10.748], [10.378, 0.995, 10.106], [2.132, 0.574, 12.92], [9.895, 1.526, 6.043], [6.916, 2.281, 12.17], [2.95, 8.216, 5.321], [4.353, 6.532, 16.174], [3.954, 6.67, 8.746], [9.406, 2.908, 11.693], [9.916, 1.358, 11.621], [7.539, 0.433, 5.274], [5.524, 9.154, 5.246], [1.681, 7.282, 11.592], [8.316, 4.594, 7.687], [7.174, 0.689, 12.588], [4.426, 3.384, 8.569], [3.97, 3.404, 15.128], [6.956, 5.335, 8.295], [1.918, 2.593, 10.247], [0.412, 2.685, 6.586], [1.203, 8.597, 7.232], [1.874, 0.763, 8.21], [1.94, 2.366, 6.17], [6.295, 6.749, 7.711], [8.173, 6.164, 11.106], [10.326, 4.081, 6.021], [7.068, 9.426, 5.716], [8.041, 10.284, 8.316], [0.317, 2.795, 8.215], [5.623, 8.37, 9.789], [2.855, 3.129, 14.023], [9.375, 7.399, 7.266], [2.1, 6.208, 6.815], [9.219, 7.242, 5.649], [4.06, 9.236, 5.976], [2.875, 1.327, 7.02], [2.566, 1.509, 14.174], [3.12, 4.274, 8.24], [8.546, 5.795, 5.324], [8.069, 3.424, 12.458], [6.294, 10.013, 11.856], [1.636, 7.568, 6.042], [7.616, 7.676, 11.407], [5.764, 4.244, 8.216], [7.755, 4.98, 12.147], [3.266, 2.446, 11.136], [8.265, 1.59, 6.152], [5.117, 7.724, 8.388], [0.637, 6.859, 10.418], [4.466, 2.888, 10.132], [7.733, 9.891, 9.814], [0.289, 7.352, 5.116], [3.415, 0.221, 5.977], [9.801, 6.162, 11.025], [0.679, 1.141, 12.565], [9.588, 9.929, 7.98], [7.432, 5.701, 9.769], [6.912, 0.563, 14.153], [8.726, 0.415, 12.169], [7.849, 1.303, 7.73], [10.303, 8.498, 8.03], [2.657, 5.803, 8.29], [1.47, 5.93, 9.393], [7.112, 9.356, 7.348], [8.732, 4.411, 6.143], [4.313, 8.902, 7.527], [8.168, 8.371, 5.115], [1.006, 1.744, 9.214], [9.926, 5.894, 14.954], [0.083, 8.13, 9.577], [4.19, 2.051, 7.666], [7.878, 3.098, 5.65], [4.331, 2.662, 16.946], [10.088, 2.604, 15.888], [1.475, 4.052, 20.434], [8.306, 4.505, 16.993], [1.533, 4.87, 24.51], [5.058, 6.506, 20.809], [5.034, 4.87, 24.51], [1.534, 10.119, 24.51], [10.286, 2.461, 22.5], [5.296, 1.32, 20.9], [10.293, 6.884, 18.868], [8.534, 10.118, 24.509], [6.695, 0.242, 16.053], [1.632, 9.126, 17.714], [6.676, 8.078, 20.356], [5.035, 10.118, 24.51], [3.027, 8.234, 20.445], [6.785, 10.436, 22.69], [6.782, 2.463, 22.501], [10.285, 10.435, 22.689], [8.375, 6.574, 20.668], [1.985, 9.512, 13.241], [8.597, 10.566, 19.024], [3.283, 8.968, 24.081], [5.031, 7.678, 24.448], [8.344, 10.719, 17.018], [10.285, 3.719, 24.083], [5.006, 0.707, 17.097], [5.035, 6.303, 22.98], [8.536, 4.869, 24.511], [8.537, 7.677, 24.45], [5.036, 2.429, 24.457], [1.396, 5.586, 18.982], [3.284, 5.188, 22.692], [6.684, 9.656, 18.883], [1.063, 10.798, 16.55], [10.285, 5.183, 22.688], [6.785, 3.718, 24.084], [10.285, 8.968, 24.081], [8.526, 1.253, 20.791], [1.534, 7.677, 24.454], [5.036, 1.056, 22.984], [3.278, 7.714, 22.496], [8.497, 9.094, 20.499], [1.535, 2.428, 24.456], [6.942, 1.834, 18.987], [8.596, 5.75, 18.768], [10.321, 8.158, 20.449], [3.286, 2.466, 22.502], [1.453, 9.214, 20.907], [10.369, 2.812, 20.423], [3.284, 3.72, 24.085], [4.911, 9.108, 20.58], [1.517, 6.635, 20.851], [3.155, 2.975, 20.512], [6.786, 5.186, 22.692], [6.785, 7.712, 22.498], [4.923, 10.734, 19.199], [2.368, 7.458, 18.623], [10.143, 1.727, 18.655], [3.877, 2.099, 18.89], [8.536, 1.053, 22.983], [1.534, 6.305, 22.98], [3.125, 9.865, 18.879], [10.401, 9.534, 18.792], [8.534, 2.427, 24.452], [1.536, 1.056, 22.984], [1.573, 1.632, 20.839], [8.537, 6.303, 22.981], [10.288, 7.711, 22.498], [6.784, 8.968, 24.08], [3.286, 10.44, 22.693], [3.457, 4.947, 19.403], [2.364, 7.825, 13.088], [4.346, 8.0, 15.375], [9.346, 7.489, 15.742], [6.968, 2.766, 20.501], [3.201, 0.903, 11.709], [5.242, 3.792, 20.669], [2.156, 2.752, 17.135], [8.332, 7.149, 17.156], [1.159, 5.469, 15.233], [5.309, 5.231, 19.291], [5.866, 8.861, 15.732], [4.093, 7.81, 13.495], [8.354, 3.376, 14.076], [10.053, 4.395, 19.04], [1.544, 4.066, 14.283], [3.279, 3.39, 12.459], [3.076, 8.961, 16.125], [7.031, 4.402, 19.376], [6.495, 5.17, 15.045], [6.36, 6.688, 18.757], [8.467, 3.62, 21.014], [7.445, 3.903, 15.592], [1.875, 6.884, 14.465], [11.089, 1.907, 17.048], [1.415, 5.386, 16.925], [5.148, 4.359, 17.677], [6.408, 2.484, 16.087], [10.824, 8.246, 16.297], [8.518, 8.508, 14.67]]}, "run_times": ["melt and quench of 2 cells with the learned potential PET-MAD, 64 runs (174 atoms): 3,781 to 7,024 s each on 4 vCPUs (AMD EPYC, Intel Xeon).", "r²SCAN relaxation, 128 runs (174 atoms): 132 to 1,080 s each on 16 vCPUs (AMD EPYC, Intel Xeon).", "HSE06 single point, 3 runs (174 atoms): 662 to 1,084 s each on 16 vCPUs (AMD EPYC, Intel Xeon)."]}